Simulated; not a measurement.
{"formula": "Sr2MgZn3Ga4", "space_group": "P-4m2", "property": "electric field gradients and quadrupole couplings", "method": {"name": "r²SCAN", "program": "dft", "known_error": "In our tests on 74 crystals, 83 quadrupole couplings of various elements lay typically 10% from the measured ones, and within 25% four times in five, though small ones can be far off."}, "notes": ["The gradients are for atoms at rest. Vzz is the tensor's principal value of largest size. A coupling is the size of eQVzz/h, for the isotope's tabulated quadrupole moment Q (Stone, IAEA, INDC(NDS)-0833, 2021). A site's number counts its element's sites in the structure's order."], "caution": "Some of these results are doubtful; see the notes after them.", "values": {"sites": {"Sr": {"Vzz_1e21_V_per_m2": 2.85, "asymmetry": 0.36, "isotope": "87Sr", "quadrupole_coupling_size_MHz": 21.0, "highest_NQR_line_MHz": 3.46}, "Mg": {"Vzz_1e21_V_per_m2": -0.61, "asymmetry": 0.0, "isotope": "25Mg", "quadrupole_coupling_size_MHz": 2.92, "highest_NQR_line_MHz": 0.875}, "Zn1": {"Vzz_1e21_V_per_m2": -0.38, "asymmetry": 0.0, "isotope": "67Zn", "quadrupole_coupling_size_MHz": 1.13, "highest_NQR_line_MHz": 0.339}, "Zn2": {"Vzz_1e21_V_per_m2": -0.81, "asymmetry": 0.17, "isotope": "67Zn", "quadrupole_coupling_size_MHz": 2.38, "highest_NQR_line_MHz": 0.711}, "Ga1": {"Vzz_1e21_V_per_m2": -5.6, "asymmetry": 0.0, "Vzz_axis": "along c", "isotope": "69Ga", "quadrupole_coupling_size_MHz": 23.2, "highest_NQR_line_MHz": 11.6}, "Ga2": {"Vzz_1e21_V_per_m2": -5.45, "asymmetry": 0.0, "Vzz_axis": "along c", "isotope": "69Ga", "quadrupole_coupling_size_MHz": 22.5, "highest_NQR_line_MHz": 11.3}, "Ga3": {"Vzz_1e21_V_per_m2": 1.25, "asymmetry": 0.47, "Vzz_axis": "at right angles to c", "isotope": "69Ga", "quadrupole_coupling_size_MHz": 5.18, "highest_NQR_line_MHz": 2.68}}}, "structure": {"cell": {"a": 4.36, "c": 11.053}, "sites": [["Sr", "2g", 0, 0.5, 0.2571], ["Mg", "1a", 0, 0, 0], ["Zn", "1b", 0.5, 0.5, 0], ["Zn", "2g", 0, 0.5, 0.6306], ["Ga", "1c", 0.5, 0.5, 0.5], ["Ga", "1d", 0, 0, 0.5], ["Ga", "2g", 0, 0.5, 0.859]], "relaxed_in": "r²SCAN", "starting_structure": "a calculated one from the Alexandria database"}, "ground_state": {"method": "r²SCAN", "program": "dft", "energy_above_hull_meV_per_atom": 39, "magnetic_order": "none"}, "notes_on_the_results": {"notes": ["At Ga1, a coarser mesh of k-points changes the gradient by 5%.", "At Ga2, a coarser mesh of k-points changes the gradient by 6%.", "At Ga3, a coarser mesh of k-points changes the gradient by 7%.", "By Löwdin's projections, Ga1's p orbital along the axis of Vzz holds 1.00 electrons, and the two across it 0.76 each on average; Ga2's p orbital along the axis of Vzz holds 0.99 electrons, and the two across it 0.77 each on average; Ga3's p orbital along the axis of Vzz holds 1.00 electrons, and the two across it 1.03 each on average. These counts move charge from anions to cations, so they compare only between sites with like neighbours, and to about 0.03 electron. In our tests such counts followed large changes of a gradient, but not always those of about 10%.", "At Sr, Mg, Zn1 and Zn2, a coarser mesh of k-points may change the gradient by up to a quarter, or by 0.04 × 10²¹ V/m² where it is small."]}, "run_times": {"this_property": ["r²SCAN single point with electric field gradients, 2 runs (10 atoms): 18 s (968 k-points) and 26 s (1,960 k-points) on 16 vCPUs (AMD EPYC).", "r²SCAN single point (10 atoms, 384 k-points): 29 s on 4 vCPUs (AMD EPYC).", "Together these used 14 vCPU-minutes."]}}